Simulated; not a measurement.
{"formula": "FeRhIrAl", "space_group": "F-43m", "property": "Mössbauer parameters", "of": {"nucleus": "193Ir"}, "method": {"name": "r²SCAN", "program": "dft", "known_error": "In our tests its isomer shifts missed 7 measured ones by 0.12 mm/s on average, of a range of 2.5, but none was in an alloy."}, "notes": ["The parameters are for atoms at rest. They are calculated with harder PAW data than usual. Velocities are for the γ ray of 73 keV.", "The hyperfine field rests on the calculated magnetic order, leaves out its orbital and dipolar parts, which can be as large, and isn't given as a value. It has hardly been tested at this nucleus, and may be several times off.", "The isomer shift is against Ir metal, from the density at the nucleus by a straight line that is fitted to the measured shifts of 7 sites. So few sites make the known error itself unsure, and five of them are complex ions, which we calculated in salts of our own choice.", "The values leave out spin–orbit coupling.", "The remaining notes are on the crystal's structure and ground state.", "r²SCAN puts the magnetic metals Cr, Fe and Co too low in energy beside many of their compounds, so one that has been made can seem unstable, most of all where that element is among its competing phases.", "r²SCAN can give a metal moments that are too large, or that the real one lacks, and can choose the wrong order."], "structure": {"cell": {"a": 5.991}, "sites": [["Fe", "4a", 0, 0, 0], ["Rh", "4c", 0.25, 0.25, 0.25], ["Ir", "4d", 0.75, 0.75, 0.75], ["Al", "4b", 0.5, 0.5, 0.5]], "relaxed_in": "r²SCAN", "starting_structure": "a calculated one from the Alexandria database"}, "values": {"sites": {"Ir": {"isomer_shift_mm_per_s": -0.07, "quadrupole_splitting_mm_per_s": 0, "contact_hyperfine_field_T": null}}}, "ground_state": {"method": "r²SCAN", "program": "dft", "energy_above_hull_meV_per_atom": 3, "magnetic_order": "ferromagnetic"}, "notes_on_the_results": {"notes": ["At Ir the calculation gives a contact hyperfine field of −70.3 T, counted as positive along the crystal's net spin moment.", "By Löwdin's projections, Ir's d orbitals hold 8.18 electrons. These counts move charge from anions to cations, so they compare only between sites with like neighbours, and to about 0.03 electron."]}, "run_times": {"this_property": ["r²SCAN single point with electric field gradients (4 atoms, 26×26×26 k-mesh, spin-polarised, 800 eV cutoff): 98 s on 16 vCPUs (AMD EPYC).", "r²SCAN single point with electric field gradients (4 atoms, 19×19×19 k-mesh, spin-polarised, 800 eV cutoff): 2.4 min on 4 vCPUs (AMD EPYC).", "r²SCAN single point (4 atoms, 16×16×16 k-mesh, spin-polarised): 52 s on 4 vCPUs (AMD EPYC).", "Together these used 39 vCPU-minutes."]}}